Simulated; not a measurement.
{"formula": "KTlO2", "space_group": "R-3m", "property": "point defect", "of": {"defect": "K on Tl's site"}, "method": {"name": "DD-RSH-CAM supercell at one k-point, with the atoms held where r²SCAN left them after a search in PBEsol, and corrected for its size", "program": "VASP 6.6.1, with our DFT code for the band gap and the permittivities, and pydefect 0.10.1 for the correction"}, "notes": ["Charges from 0 to −2 were calculated, in a supercell of 64 atoms whose images lie 10.0 Å apart. There, at one mean-value k-point, away from Γ, VASP relaxed ten defect structures with PBEsol, and then, with r²SCAN, the best at each charge that the defect held. A relaxation stops, often at its first step in the second functional, once it is predicted to gain under 4 meV more in the first or 8 meV in the second, and that gain is counted. One that runs out of steps may have up to 50 meV left. The size correction (after Kumagai and Oba) uses a static permittivity of 7.9 to 15.1 by axis.", "Only the nearest neighbours are listed, so longer bonds may be left out.", "In our tests on nine oxides of Zn, Cd or main-group metals, DD-RSH-CAM's gap was always wider than the measured one, by 0.7 eV on average. So this gap may be too wide, and levels may lie nearer one edge or both than is given.", "The remaining notes are on the crystal's structure and ground state.", "The gap in r²SCAN is typically 20 to 30% too narrow, by our tests."], "caution": "Some of these results are doubtful; see the notes after them.", "structure": {"cell": {"a": 3.449, "c": 18.302}, "sites": [["K", "3a", 0, 0, 0], ["Tl", "3b", 0, 0, 0.5], ["O", "6c", 0, 0, 0.232]], "relaxed_in": "r²SCAN", "starting_structure": "a calculated one from the Materials Project"}, "values": {"host_band_gap_eV": 3.0, "stable_charges": [0, -1, -2], "further_charges_may_be_stable": true, "transition_levels": [{"charges": "0/-1", "above_valence_band_eV": null, "below_conduction_band_eV": null}, {"charges": "-1/-2", "above_valence_band_eV": 2.18, "below_conduction_band_eV": 0.82}]}, "ground_state": {"method": "r²SCAN", "program": "our DFT code", "energy_above_hull_meV_per_atom": 0, "magnetic_order": "none"}, "notes_on_the_results": {"notes": ["VASP then ran DD-RSH-CAM on two of the defect's structures and on the perfect cell, with the atoms held. Those are the states that were stable in r²SCAN or might become so, and the hybrid hasn't tested any other charge. The valence-band top is the perfect cell's highest level, moved by r²SCAN's step from its k-point to the true top, and the gap of 3.0 eV is DD-RSH-CAM's by our DFT code. These values leave out spin–orbit coupling, which narrows the ground state's gap by 0.05 eV. DD-RSH-CAM's share of exact exchange falls from 100% at short range to 22% at long range, which is the inverse of the crystal's electronic permittivity, and is half way between at 0.4 Å.", "As the Fermi level rises through the gap, the defect's charge goes from 0 to −1, then −2. (0/−1) isn't settled: at a charge of 0, a further hole may well be held like the one before it, but this method can't show by how much. (−1/−2) lies 2.18 eV above the valence-band top and 0.82 eV below the conduction-band bottom. It isn't known whether the defect can turn positive.", "Counting from the valence-band top, the study from r²SCAN's energies, in HSE06's gap of 2.1 eV, has (0/−1) not settled; (−1/−2) at 1.20 eV. That puts (−1/−2) 0.88 eV below HSE06's conduction-band bottom. That study's energy at a charge of −1 isn't plain r²SCAN's, whose self-interaction tends to spread a carrier. The trapped hole's energy is taken from its orbital, as calculated in the same structure without that carrier.", "At a charge of −2, it has 6 O at 2.57 Å, where Tl had 6 O at 2.32 Å. At a charge of −1, with one unpaired electron and 85% of the atoms' spin on one O, it has 6 O at 2.54 to 2.56 Å, where Tl had 6 O at 2.32 Å.", "At a charge of −1, DD-RSH-CAM leaves a force of 0.7 eV/Å, net of any in the perfect cell, on an atom, so that state might gain up to some tenths of an eV by relaxing. With self-interaction taken out, the study in r²SCAN traps a hole 1.20 eV from the valence-band top, at a charge of −1. Methods can differ by half an eV or more on such a carrier, even on one structure."], "on_the_method": {"known_error": "This sort of defect wasn't checked systematically, but donors' levels deeper than 0.1 eV were 0.4 eV from measured ones on average, and anion vacancies' 0.2 eV."}}, "run_times": {"this_property": ["Our DFT code, r²SCAN DFPT permittivity and Born charges with their ground state (4 atoms, 432 k-points, further k-points of its own for the field's response): 28 s on 4 vCPUs (AMD EPYC).", "Our DFT code, RPA@r²SCAN dielectric matrix at one q-point with its ground state (4 atoms, 16 k-points, 564 empty bands, 150 eV screening cutoff): 4 s on 4 vCPUs (Intel Xeon).", "Our DFT code, DD-RSH-CAM single point (4 atoms, 256 k-points): 12 s on 16 vCPUs (AMD EPYC).", "Our DFT code, r²SCAN single point (4 atoms, 196 k-points): 5 s on 4 vCPUs (AMD EPYC).", "Our DFT code, HSE06 single point (4 atoms, 256 k-points): 10 s on 16 vCPUs (AMD EPYC).", "Our DFT code, r²SCAN single point with band energies (4 atoms, 432 k-points, bands at 4 k-points): 5 s on 4 vCPUs (AMD EPYC).", "Our DFT code, r²SCAN DFPT Γ-point phonons, permittivity and Born charges with their ground state (4 atoms, 432 k-points, further k-points of its own for the field's response): 13 s on 16 vCPUs (AMD EPYC).", "pydefect, finite-size charge corrections, 15 runs: 2 to 3 s each on 4 vCPUs, summing to 31 s.", "Its runs, timed or not, include those on the perfect crystal, and the semilocal search for the defect's structures."]}}